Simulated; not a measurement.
{"formula": "Ba2PtO4", "space_group": "I4_1/acd", "property": "electric field gradients and quadrupole couplings", "method": {"name": "r²SCAN", "program": "dft", "known_error": "In our tests on 74 crystals, 83 quadrupole couplings of various elements lay typically 10% from the measured ones, and within 25% four times in five, though small ones can be far off."}, "notes": ["The gradients are for atoms at rest. Vzz is the tensor's principal value of largest size. A coupling is the size of eQVzz/h, for the isotope's tabulated quadrupole moment Q (Stone, IAEA, INDC(NDS)-0833, 2021). A site's number counts its element's sites in the structure's order.", "Spin–orbit coupling is left out, which can move the gradients at and beside Pt. In our tests it moved some heavy elements' by next to nothing, and Bi's in Bi₂Se₃ by over half.", "The remaining notes are on the crystal's structure and ground state.", "The ground state's two gaps alone don't show whether spin–orbit coupling has inverted the bands."], "caution": "The crystal's structure or ground state is in some doubt; see the notes after the results.", "values": {"sites": {"Ba": {"Vzz_1e21_V_per_m2": 6.38, "asymmetry": 0.35, "isotope": "137Ba", "quadrupole_coupling_size_MHz": 36.4, "highest_NQR_line_MHz": 18.6}, "Pt": {"Vzz_1e21_V_per_m2": null}, "O1": {"Vzz_1e21_V_per_m2": 12.6, "asymmetry": 0.01, "Vzz_axis": "along c (towards a neighbouring Pt)", "isotope": "17O", "quadrupole_coupling_size_MHz": 7.79, "highest_NQR_line_MHz": 2.34}, "O2": {"Vzz_1e21_V_per_m2": 18.0, "asymmetry": 0.41, "Vzz_axis": "at right angles to c (towards a neighbouring Pt)", "isotope": "17O", "quadrupole_coupling_size_MHz": 11.2, "highest_NQR_line_MHz": 3.25}}}, "structure": {"origin_choice": 2, "cell": {"a": 5.681, "c": 27.243}, "sites": [["Ba", "16d", 0, 0.25, 0.0509], ["Pt", "8a", 0, 0.25, 0.375], ["O", "16d", 0, 0.25, 0.2988], ["O", "16f", 0.2029, 0.4529, 0.125]], "relaxed_in": "r²SCAN", "starting_structure": "a calculated one from the Alexandria database"}, "ground_state": {"method": "r²SCAN", "program": "dft", "energy_above_hull_meV_per_atom": 42, "magnetic_order": "none"}, "notes_on_the_results": {"notes": ["In 10²¹ V/m², Vzz comes out as −23.6 (asymmetry 0.00) at Pt. That isn't given as a value, since it's what is left of large parts that cancel, on which our codes have disagreed.", "By Löwdin's projections, O1's p orbital along the axis of Vzz holds 1.45 electrons, and the two across it 1.75 each on average; O2's p orbital along the axis of Vzz holds 1.38 electrons, and the two across it 1.77 each on average. These counts move charge from anions to cations, so they compare only between sites with like neighbours, and to about 0.03 electron. In our tests such counts followed large changes of a gradient, but not always those of about 10%.", "The remaining notes are on the crystal's structure and ground state.", "In r²SCAN, a gap as narrow as this crystal's is often half the real one, or less."]}, "run_times": {"this_property": ["r²SCAN single point with electric field gradients (28 atoms, 100 k-points): 40 s on 4 vCPUs (Intel Xeon).", "r²SCAN single point (28 atoms, 100 k-points): 49 s on 4 vCPUs (Intel Xeon).", "Together these used 5.9 vCPU-minutes."]}}